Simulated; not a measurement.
{"material": "amorphous Si₉₀Ba₁₀ oxynitride with 55% N", "nominal_atomic_percent": {"Ba": 4.02, "N": 32.91, "O": 26.93, "Si": 36.14}, "how_its_cells_were_made": "The learned potential PET-MAD-S 1.6 cooled 6 melts of about 97 atoms (starting temperature 3700 to 4300 K) at 81 to 94 K/ps, with its pressure corrected to DFT's, to 45% of their starting temperature, and then to 300 K in a few ps. VASP, in r²SCAN+rVV10 without spin, then relaxed each glass's atoms and volume at 0 K. Springs kept the hot anions from pairing. So fast a quench leaves more disorder than a real glass has, and the composition may really crystallise or unmix.", "cells": 6, "density": {"method": "The volume that VASP's r²SCAN+rVV10 gave after the learned potential's quench.", "known_error": "It was 4% from the measured density (root mean square) in 45 oxide glasses and dense films.", "g_per_cm3": 3.15}, "thermal_conductivity": {"method": "Calculated by the harmonic theory of Allen and Feldman, in r²SCAN+rVV10 without spin, by our plane-wave PAW DFT code. That relaxed each cell's atoms again at its volume, to 0.003 eV/Å, and found its force constants by perturbation theory, at 500 eV and Γ. They were interpolated to 4×4×4 wavevectors, with the long-ranged forces of the Born charges. A mode's diffusivity sums its couplings to the others by the heat flux, and we gave that sum's delta function a Gaussian's standard deviation of 1.7 meV, which is four spacings of the lower half of the modes. The modes have Bose–Einstein statistics, and the structure is frozen at every temperature. Anharmonicity, the long free paths of sound waves, any electrons' heat and a film's interfaces are left out.", "known_error": "It usually reads low, and it failed its check on films. For about 55 bulk oxide glasses at room temperature, it gave a median 0.8 of the measured value, and 0.65 to 1.1 for eight in ten. About a quarter of those were measured as diffusivities, which we multiplied by our own heat capacities. For 19 oxide and nitride films the median was 0.8 too, but that range was 0.5 to 1.6, and it predicted the changes between one laboratory's films no better than assuming none. In–Zn and In–Ga–Zn oxides read 0.45 to 0.75, and no oxide of Hf or Zr could be checked. Other temperatures are nearly unchecked, and the cold values can be much lower still, as Si₃N₄'s was at 100 K.", "numerical_tests": "In tests on three to fourteen oxide cells each, other k-points, a higher cutoff or HSE06 moved the value at 300 K by under 2%. Twice the atoms moved Al₂O₃'s by 2%, and SiO₂'s by −1 ± 8%. VASP's force constants, with our own sum, agreed within 3% in two cells.", "at_300_k_w_per_m_k": 0.986, "its_standard_error_over_the_cells": 0.02, "by_cell_at_300_k_w_per_m_k": {"1": 1.0, "2": 0.907, "3": 0.975, "4": 0.999, "5": 0.994, "6": 1.04}, "thermal_diffusivity_at_300_k_mm2_per_s": 0.525, "by_temperature_w_per_m_k": {"100 K": 0.388, "150 K": 0.605, "200 K": 0.769, "250 K": 0.893, "300 K": 0.986, "400 K": 1.11, "500 K": 1.19, "600 K": 1.24}}, "minimum_thermal_conductivity": {"method": "Cahill and Pohl's formula, for comparison, with the speeds of sound from Voigt's averages of VASP's r²SCAN+rVV10 elastic constants. For those a learned potential proposed how the ions follow a strain.", "known_error": "For about 75 oxides and nitrides, the value at 300 K was a median 1.0 times the measured one, and 0.7 to 1.6 for eight in ten. Such cells' Young's moduli average about a fifth under the measured ones, so the speeds are probably a tenth low.", "longitudinal_and_transverse_speeds_km_per_s": [7.35, 4.24], "at_300_k_w_per_m_k": 1.3, "at_high_temperature_w_per_m_k": 1.6}, "thermodynamics": {"method": "Our harmonic sums over the same r²SCAN+rVV10 modes of our DFT code, at constant volume.", "known_error": "They weren't checked against measurements. They leave out anharmonicity, expansion, the glass transition and the configurational entropy.", "heat_capacity_j_per_g_k": {"100 K": 0.19, "150 K": 0.313, "200 K": 0.422, "250 K": 0.517, "300 K": 0.597, "400 K": 0.718, "500 K": 0.799, "600 K": 0.853}, "vibrational_entropy_at_300_k_j_per_k_and_mole_of_atoms": 13.0, "zero_point_energy_mev_per_atom": 104.0}, "vibrations": {"method": "Our sums over the same harmonic r²SCAN+rVV10 modes and Allen–Feldman diffusivities of our DFT code, with the cells pooled. A participation ratio is 1 where all atoms share a mode's energy equally.", "known_error": "They weren't checked against measurements. In four cells of various glasses, VASP's wavenumbers agreed within about 5 cm⁻¹ (root mean square). So small a cell describes the lowest band poorly, and overstates a localised mode's participation ratio.", "columns": ["per cent of the modes", "their mean diffusivity in mm²/s", "per cent of the conductivity at 300 K", "their mean participation ratio at Γ", "per cent of the infrared intensity at Γ, by the Born charges of every cell"], "by_wavenumber_per_cm": {"0 to 100": [4.8, 0.605, 9.3, 0.07, 0.5], "100 to 200": [9.7, 0.728, 21.8, 0.41, 0.6], "200 to 300": [11.7, 0.654, 22.0, 0.47, 1.4], "300 to 400": [12.9, 0.587, 19.5, 0.48, 3.1], "400 to 500": [11.7, 0.473, 12.5, 0.46, 6.7], "500 to 600": [6.8, 0.389, 5.0, 0.41, 4.1], "600 to 700": [7.5, 0.328, 3.8, 0.34, 6.7], "700 to 800": [8.2, 0.234, 2.4, 0.3, 11.1], "800 to 900": [7.3, 0.207, 1.4, 0.23, 20.6], "900 to 1000": [7.2, 0.216, 1.1, 0.19, 20.7], "1000 to 1100": [6.1, 0.252, 0.8, 0.17, 14.4], "1100 to 1200": [4.6, 0.206, 0.4, 0.11, 7.3], "1200 to 1300": [1.4, 0.124, 0.1, 0.05, 2.2], "1300 to 1400": [0.2, 0.034, 0.0, 0.02, 0.5]}}, "dielectric_response": {"method": "Perturbation theory in r²SCAN+rVV10 by our DFT code, on a shifted 2×2×2 mesh, with the ions' part from the harmonic modes at Γ. One soft mode can dominate that part in a cell, so these are medians over every cell.", "known_error": "These weren't themselves checked against measurements. In 356 oxide cells both constants were a median 2% above those of a method in VASP, whose static constant erred by about 25% against measured oxides. That one was 1.6 to 1.8 times too high for five of nine films with much La or Zr, and only 0.4 to 0.6 of the four highest measured constants, those of Nb₂O₅, SrTa₂O₆, LaLuO₃ and a bismuth borate.", "electronic_dielectric_constant": 3.26, "static_dielectric_constant": 7.53, "mean_born_charges_e": {"Ba": 2.7, "N": -2.25, "O": -1.91, "Si": 3.18}}, "run_times": ["r²SCAN+rVV10 relaxation, perturbation theory with a field and Allen–Feldman sums in our DFT code, 6 runs (97 to 98 atoms): 325 to 433 s each on 16 vCPUs (AMD EPYC)."]}